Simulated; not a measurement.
{"formula": "Y2Mn3FeGe4", "space_group": "P-4m2", "property": "magnetocrystalline anisotropy and orbital moments", "method": {"name": "r²SCAN with spin–orbit coupling, in the projected form, by second variation, summed by tetrahedra", "program": "dft", "known_error": "On 20 ferromagnetic metals in our tests, given their measured structures and orders, it had the measured easy direction for 16 and the anisotropy constant within a factor of two for 10, but another order can reverse its sign. r²SCAN has no unique form for spins that can tilt. On 60 random magnets with small cells, in the DFT code but with smearing, older PAW data and coarser k-meshes, the spin–orbit part in its multicollinear form, which we trust less, differed from the projected form's by a median of 21%, and had the other sign for 6. In the projected form, second variation came within 10% of self-consistent runs for 56 of the 58 of those that had both."}, "notes": ["The anisotropy field is 2K/M, the magnetic hardness is √(K/μ₀M²), and the bound on the energy product is for a coercivity as large as that field.", "The anisotropy is for 0 K, and includes the dipolar energy. We haven't tested the orbital moments against measurements.", "The remaining notes are on the crystal's structure and ground state.", "r²SCAN puts the magnetic metals Cr, Fe and Co too low in energy beside many of their compounds, so one that has been made can seem unstable, most of all where that element is among its competing phases.", "r²SCAN can give a metal moments that are too large, or that the real one lacks, and can choose the wrong order."], "values": {"anisotropy_constant_MJ_per_m3": 0.19, "anisotropy_energy_meV_per_magnetic_atom": 0.051, "easy_axis": "c", "direction_is_clear_of_the_k_point_error": true, "anisotropy_field_T": 1.2, "magnetic_hardness_parameter": 1.29, "bound_on_the_energy_product_kJ_per_m3": 28, "spin_magnetisation_T": 0.38, "orbital_moments_μB": {"spins along c": {"Y": 0.0, "Mn1": 0.011, "Mn2": 0.014, "Mn3": 0.02, "Fe": 0.065}, "spins along a": {"Y": -0.006, "Mn1": 0.013, "Mn2": 0.017, "Mn3": 0.013, "Fe": 0.062}}}, "structure": {"cell": {"a": 4.03, "c": 10.865}, "sites": [["Y", "2g", 0, 0.5, 0.2551], ["Mn", "1a", 0, 0, 0], ["Mn", "1b", 0.5, 0.5, 0], ["Mn", "1c", 0.5, 0.5, 0.5], ["Fe", "1d", 0, 0, 0.5], ["Ge", "2g", 0, 0.5, 0.6309], ["Ge", "2g", 0, 0.5, 0.8615]], "relaxed_in": "r²SCAN", "starting_structure": "a guess, made by putting other elements into another crystal's structure, and relaxing or resizing it with learned potentials"}, "ground_state": {"method": "r²SCAN", "program": "dft", "energy_above_hull_meV_per_atom": 2, "magnetic_order": "ferrimagnetic"}, "notes_on_the_results": {"notes": ["In the calculated order, spins are opposed in all of the Mn1–Mn2 pairs at 2.85 Å and in none of the Fe–Fe pairs at 4.03 Å. An element's sites are numbered as they come in the structure. The real crystal's pattern can be another.", "Spin–orbit coupling is added to the collinear state by second variation. In r²SCAN the spin moments within atomic spheres are Y −0.04, Mn1 3.54, Mn2 −3.57, Mn3 3.36, Fe 2.68, Ge1 −0.08 μB. The magnetic atoms are taken to be those of Mn1, Mn2, Mn3 and Fe.", "The easy axis is c. Spins at right angles to it, along a, cost 0.051 meV per magnetic atom more, so K = 0.186 MJ/m³, to within about 0.030 from the k-points and how they are summed.", "In meV per magnetic atom, the energy along a less that along c is made of +0.079 from spin–orbit coupling in second variation with smearing, −0.006 from removing the smearing and −0.022 from the dipolar fields between the atoms (without a sample's shape). Half the change in each element's spin–orbit energy is Y −0.002, Mn +0.029, Fe +0.034, Ge +0.017. That splits what two elements cause together equally between them, and would add up to the first part if second order were exact.", "Orbital moments are means over a site's atoms, projected on orthogonalised (Löwdin) atomic orbitals, in second variation, and positive where parallel to the atom's spin.", "The dipolar part is summed over the spin density of the run without spin–orbit coupling. It leaves out each atom's field on itself, taking an atom to be all the points that lie nearest to it. With touching spheres as the atoms, it would be −0.020 meV per magnetic atom, in place of −0.022.", "In its projected form, r²SCAN sees the spin density only along the direction that is being tested, so a tilt of the spins away from that direction has no exchange field.", "The finest k-mesh has 2,592 points. The directions' energies are summed on it by tetrahedra, which have no smearing but converge more slowly with the k-mesh. The density, the spin and orbital moments and the elements' shares have a Gaussian smearing of 0.1 eV. The PAW data and the cutoff, of 561 eV, are the defaults of the DFT code."]}, "run_times": {"this_property": ["r²SCAN single point (10 atoms, 324 k-points, spin-polarised): 56 s on 4 vCPUs (Intel Xeon).", "NumPy and SciPy, dipolar sum over the spin density: 9 s on 4 vCPUs (Intel Xeon).", "r²SCAN single point with force-theorem magnetic anisotropy, continued from the converged state (10 atoms, 324 k-points, 2,592-point k-mesh for the non-self-consistent bands, spin-polarised): 7.0 min on 4 vCPUs (Intel Xeon).", "Together these used 32 vCPU-minutes."]}}